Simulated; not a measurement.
{"series": "The ions of TiMe₂₋ₙClₙ, in the gas", "what_changes": "the number of Me ligands that Cl replaces, n", "about": "These values are gathered from the members' own records, and the series may have further members that aren't given here. A pair of members is compared in the methods that have both. The methods disagree on it if two put it in opposite orders, each by more than any stated margin, and it's otherwise too close to tell if one is within that margin. Signs are counted likewise. A percentage is null where the mean size is within the margin. Agreement between methods doesn't show that they're right.", "quantities": [{"quantity": "the vertical ionisation energy, in eV", "methods_and_checks": ["Single points in PySCF, in a triple-zeta basis with diffuse functions (quadruple zeta for CCSD(T)), on ωB97X-D3(BJ) structures, with a shared spin–orbit shift and, unless the value is vertical, zero-point energy. A member may never have been made. The check that follows covers only the members that are marked as within it. On 24 measured vertical ionisation energies of transition metals' compounds (d⁰ and d¹⁰ halides and oxides, metallocenes and two carbonyls), ωB97M-V is off by a mean of 0.22 eV (2.3%), which passes the limit of 5% that was set beforehand, as do its trends."], "members": [{"member": "TiMe2", "ωB97M-V": 6.82, "PBE0-D3(BJ)": 6.84, "r²SCAN-D4": 6.86, "B2GP-PLYP-D3(BJ)": 6.86, "CCSD(T)": 6.88}, {"member": "TiMeCl", "ωB97M-V": 7.6, "PBE0-D3(BJ)": 7.58, "r²SCAN-D4": 7.53, "B2GP-PLYP-D3(BJ)": 7.63, "CCSD(T)": 7.64}], "agreement": {"margin": 0.05, "all methods": {"on_each_member's_sign": {"agree": 2, "disagree": 0}, "on_each_pair's_order": {"agree": 1, "disagree": 0}}, "PBE0-D3(BJ) against ωB97M-V": {"on_each_member's_sign": {"agree": 2, "disagree": 0}, "on_each_pair's_order": {"agree": 1, "disagree": 0}, "mean_difference": 0.0, "mean_absolute_difference_as_percent_of_the_mean_size": 0.3, "mean_absolute_difference_in_changes_between_members_as_percent_of_their_mean_size": 5.1}, "r²SCAN-D4 against ωB97M-V": {"on_each_member's_sign": {"agree": 2, "disagree": 0}, "on_each_pair's_order": {"agree": 1, "disagree": 0}, "mean_difference": -0.015, "mean_absolute_difference_as_percent_of_the_mean_size": 0.8, "mean_absolute_difference_in_changes_between_members_as_percent_of_their_mean_size": 14.1}, "B2GP-PLYP-D3(BJ) against ωB97M-V": {"on_each_member's_sign": {"agree": 2, "disagree": 0}, "on_each_pair's_order": {"agree": 1, "disagree": 0}, "mean_difference": 0.035, "mean_absolute_difference_as_percent_of_the_mean_size": 0.5, "mean_absolute_difference_in_changes_between_members_as_percent_of_their_mean_size": 1.3}, "CCSD(T) against ωB97M-V": {"on_each_member's_sign": {"agree": 2, "disagree": 0}, "on_each_pair's_order": {"agree": 1, "disagree": 0}, "mean_difference": 0.05, "mean_absolute_difference_as_percent_of_the_mean_size": 0.7, "mean_absolute_difference_in_changes_between_members_as_percent_of_their_mean_size": 2.6}}}, {"quantity": "the adiabatic ionisation energy, in eV", "methods_and_checks": ["Single points in PySCF, in a triple-zeta basis with diffuse functions (quadruple zeta for CCSD(T)), on ωB97X-D3(BJ) structures, with a shared spin–orbit shift and, unless the value is vertical, zero-point energy. A member may never have been made. Each ion has the lowest form that any start reached. Other isomers weren't searched for, and may lie lower. The check that follows covers only the members that are marked as within it. On 23 measured adiabatic ionisation energies of transition metals' compounds (small oxides, carbonyls, Cp compounds and three monofluorides), ωB97M-V is off by a mean of 0.22 eV (2.9%), which passes the limit of 5% that was set beforehand, as do its trends."], "members": [{"member": "TiMe2", "ωB97M-V": 6.66, "PBE0-D3(BJ)": 6.68, "r²SCAN-D4": 6.7, "B2GP-PLYP-D3(BJ)": 6.7, "CCSD(T)": 6.72}, {"member": "TiMeCl", "ωB97M-V": 7.36, "PBE0-D3(BJ)": 7.32, "r²SCAN-D4": 7.26, "B2GP-PLYP-D3(BJ)": 7.36, "CCSD(T)": 7.35}], "agreement": {"margin": 0.05, "all methods": {"on_each_member's_sign": {"agree": 2, "disagree": 0}, "on_each_pair's_order": {"agree": 1, "disagree": 0}}, "PBE0-D3(BJ) against ωB97M-V": {"on_each_member's_sign": {"agree": 2, "disagree": 0}, "on_each_pair's_order": {"agree": 1, "disagree": 0}, "mean_difference": -0.01, "mean_absolute_difference_as_percent_of_the_mean_size": 0.4, "mean_absolute_difference_in_changes_between_members_as_percent_of_their_mean_size": 8.6}, "r²SCAN-D4 against ωB97M-V": {"on_each_member's_sign": {"agree": 2, "disagree": 0}, "on_each_pair's_order": {"agree": 1, "disagree": 0}, "mean_difference": -0.03, "mean_absolute_difference_as_percent_of_the_mean_size": 1.0, "mean_absolute_difference_in_changes_between_members_as_percent_of_their_mean_size": 20.0}, "B2GP-PLYP-D3(BJ) against ωB97M-V": {"on_each_member's_sign": {"agree": 2, "disagree": 0}, "on_each_pair's_order": {"agree": 1, "disagree": 0}, "mean_difference": 0.02, "mean_absolute_difference_as_percent_of_the_mean_size": 0.3, "mean_absolute_difference_in_changes_between_members_as_percent_of_their_mean_size": 5.7}, "CCSD(T) against ωB97M-V": {"on_each_member's_sign": {"agree": 2, "disagree": 0}, "on_each_pair's_order": {"agree": 1, "disagree": 0}, "mean_difference": 0.025, "mean_absolute_difference_as_percent_of_the_mean_size": 0.5, "mean_absolute_difference_in_changes_between_members_as_percent_of_their_mean_size": 10.0}}}, {"quantity": "the adiabatic electron affinity, in eV", "methods_and_checks": ["Single points in PySCF, in a triple-zeta basis with diffuse functions (quadruple zeta for CCSD(T)), on ωB97X-D3(BJ) structures, with a shared spin–orbit shift and, unless the value is vertical, zero-point energy. A member may never have been made. Each ion has the lowest form that any start reached. Other isomers weren't searched for, and may lie lower. The check that follows covers only the members that are marked as within it. On 36 measured adiabatic electron affinities of transition metals' compounds (mostly oxides and carbonyls, with only two halides), ωB97M-V is off by a mean of 0.20 eV (9.8%), which passes the limit of 12% that was set beforehand, as do its trends."], "members": [{"member": "TiMe2", "note": "In ωB97M-V, TiMe2⁻ is a mixture of spins (⟨S²⟩ is 1.05, against 0.75 for a pure doublet), and no energy is corrected for that.", "ωB97M-V": 0.52, "PBE0-D3(BJ)": 0.46, "r²SCAN-D4": 0.45, "B2GP-PLYP-D3(BJ)": 0.41, "CCSD(T)": 0.64}, {"member": "TiMeCl", "note": "The methods disagree on the spin of TiMeCl⁻: the quartet is lower in PBE0-D3(BJ) and r²SCAN-D4, by up to 0.11 eV. The relaxed TiMeCl⁻ is taken as the doublet in every method. In the reference determinant of CCSD(T), TiMeCl⁻ is a mixture of spins (⟨S²⟩ is 1.09, against 0.75 for a pure doublet), which makes CCSD(T) and B2GP-PLYP-D3(BJ) less sure.", "ωB97M-V": 0.97, "PBE0-D3(BJ)": 0.78, "r²SCAN-D4": 0.77, "B2GP-PLYP-D3(BJ)": 0.75, "CCSD(T)": 1.01}], "agreement": {"margin": 0.05, "all methods": {"on_each_member's_sign": {"agree": 2, "disagree": 0}, "on_each_pair's_order": {"agree": 1, "disagree": 0}}, "PBE0-D3(BJ) against ωB97M-V": {"on_each_member's_sign": {"agree": 2, "disagree": 0}, "on_each_pair's_order": {"agree": 1, "disagree": 0}, "mean_difference": -0.125, "mean_absolute_difference_as_percent_of_the_mean_size": 16.8, "mean_absolute_difference_in_changes_between_members_as_percent_of_their_mean_size": 28.9}, "r²SCAN-D4 against ωB97M-V": {"on_each_member's_sign": {"agree": 2, "disagree": 0}, "on_each_pair's_order": {"agree": 1, "disagree": 0}, "mean_difference": -0.135, "mean_absolute_difference_as_percent_of_the_mean_size": 18.1, "mean_absolute_difference_in_changes_between_members_as_percent_of_their_mean_size": 28.9}, "B2GP-PLYP-D3(BJ) against ωB97M-V": {"on_each_member's_sign": {"agree": 2, "disagree": 0}, "on_each_pair's_order": {"agree": 1, "disagree": 0}, "mean_difference": -0.165, "mean_absolute_difference_as_percent_of_the_mean_size": 22.1, "mean_absolute_difference_in_changes_between_members_as_percent_of_their_mean_size": 24.4}, "CCSD(T) against ωB97M-V": {"on_each_member's_sign": {"agree": 2, "disagree": 0}, "on_each_pair's_order": {"agree": 1, "disagree": 0}, "mean_difference": 0.08, "mean_absolute_difference_as_percent_of_the_mean_size": 10.7, "mean_absolute_difference_in_changes_between_members_as_percent_of_their_mean_size": 17.8}}}, {"quantity": "the peak of the total cross section for ionisation by electrons, in Å²", "methods_and_checks": ["The binary-encounter-Bethe (BEB) model, on PySCF's Hartree–Fock orbitals with its threshold moved to DFT's ionisation energy, or on G₀W₀'s levels from ωB97X-D3(BJ). Both have core potentials beyond Ne. On 1 measured peak cross section of a transition metal's compound, BEB on Hartree–Fock's levels is off by 0.30 Å² (2.0%), but that is too few to judge."], "members": [{"member": "TiMe2", "BEB on Hartree–Fock's levels": 10.8, "BEB on G₀W₀'s levels": 12.1}, {"member": "TiMeCl", "BEB on Hartree–Fock's levels": 10.3, "BEB on G₀W₀'s levels": 11.5}], "agreement": {"BEB on G₀W₀'s levels against BEB on Hartree–Fock's levels": {"on_each_member's_sign": {"agree": 2, "disagree": 0}, "on_each_pair's_order": {"agree": 1, "disagree": 0}, "mean_difference": 1.25, "mean_absolute_difference_as_percent_of_the_mean_size": 11.8, "mean_absolute_difference_in_changes_between_members_as_percent_of_their_mean_size": 20.0}}}, {"quantity": "the mean static electronic polarisability, in Å³", "methods_and_checks": ["ωB97M-V without its VV10 term, in PySCF, with all electrons in x2c-TZVPPall and diffuse functions. The polarisability is the electronic part alone, from the dipole in small static fields. The check that follows covers only the members that are marked as within it. On 16 measured polarisabilities (of hydrides, halides, three metallocenes and OsO4), ωB97M-V is off by a mean of 0.31 Å³ (3.6%), which passes the limit of 6% that was set beforehand, as do its trends."], "members": [{"member": "TiMe2", "ωB97M-V": 12.8}, {"member": "TiMeCl", "ωB97M-V": 11.3}]}]}